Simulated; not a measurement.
{"material": "amorphous Si₆₉P₂₁Sr₁₀ oxide", "nominal_atomic_percent": {"O": 66.72, "P": 6.99, "Si": 22.96, "Sr": 3.33}, "how_its_cells_were_made": "The learned potential PET-MAD-S 1.6 cooled 6 melts of about 101 atoms (starting temperature 4000 to 4500 K) at 88 to 98 K/ps, with its pressure corrected to DFT's, to 45% of their starting temperature, and then to 300 K in a few ps. VASP, in r²SCAN+rVV10 without spin, then relaxed each glass's atoms and volume at 0 K. Springs kept the hot anions from pairing. So fast a quench leaves more disorder than a real glass has, and the composition may really crystallise or unmix.", "cell": "Number 1 of 6. One cell's values scatter about the glass's.", "atoms_in_the_cell": {"O": 69, "P": 8, "Si": 23, "Sr": 3}, "structure": {"method": "A learned potential's quench, last relaxed in r²SCAN+rVV10 by our DFT code.", "cubic_cell_side_angstrom": 11.873, "positions_angstrom": {"O": [[11.5, 0.32, 0.91], [0.72, 4.92, 1.26], [10.31, 5.62, 10.68], [4.25, 1.83, 7.34], [8.9, 11.51, 7.38], [8.6, 6.36, 2.85], [8.32, 1.48, 9.77], [0.6, 6.83, 10.84], [2.59, 8.56, 10.93], [3.1, 3.77, 1.82], [2.84, 6.08, 0.33], [7.45, 4.64, 4.3], [11.67, 3.05, 9.43], [2.0, 1.45, 1.05], [11.63, 3.01, 2.66], [6.9, 4.62, 1.94], [10.72, 7.72, 9.32], [2.68, 6.12, 9.53], [2.23, 11.81, 3.36], [5.63, 4.6, 11.52], [10.07, 9.85, 5.09], [5.24, 10.97, 6.54], [7.79, 3.15, 11.7], [6.11, 1.87, 5.63], [3.4, 9.39, 5.76], [11.64, 10.82, 3.03], [9.37, 10.65, 1.64], [6.17, 6.59, 3.33], [3.92, 3.85, 9.63], [8.01, 5.87, 11.86], [4.63, 11.0, 3.94], [8.07, 4.04, 9.35], [11.46, 3.66, 7.01], [6.11, 2.52, 9.93], [11.8, 5.64, 8.72], [1.2, 7.77, 5.74], [11.84, 7.39, 3.51], [1.25, 7.92, 1.19], [4.2, 1.39, 2.4], [2.2, 8.71, 3.52], [1.7, 3.61, 10.95], [5.77, 8.8, 4.82], [0.5, 9.72, 9.81], [8.88, 8.98, 7.24], [10.13, 7.45, 0.69], [1.14, 10.47, 5.28], [7.4, 6.85, 5.63], [4.32, 3.67, 5.59], [4.82, 6.33, 5.5], [1.96, 4.09, 8.14], [2.9, 10.74, 9.37], [10.01, 4.74, 1.25], [11.3, 9.41, 7.37], [11.59, 5.41, 5.19], [3.65, 1.36, 5.0], [4.07, 5.27, 7.67], [10.45, 7.55, 5.92], [1.74, 10.89, 11.79], [6.49, 4.69, 6.74], [0.21, 1.09, 4.53], [11.33, 2.93, 0.01], [9.99, 1.03, 2.97], [9.2, 4.91, 6.29], [4.26, 2.34, 11.8], [9.73, 10.1, 9.32], [0.8, 1.22, 10.67], [10.27, 3.03, 4.81], [2.28, 6.13, 2.87], [7.24, 10.22, 8.81]], "P": [[11.33, 6.46, 9.94], [0.53, 2.75, 10.77], [7.36, 5.58, 3.05], [10.15, 9.06, 6.32], [7.74, 2.81, 10.1], [3.12, 4.91, 8.85], [4.69, 2.15, 5.93], [8.58, 10.33, 8.23]], "Si": [[4.96, 3.33, 10.75], [2.29, 5.14, 1.55], [7.12, 4.57, 0.28], [4.93, 4.97, 6.36], [11.77, 7.0, 5.11], [11.37, 3.9, 1.34], [1.06, 0.42, 0.23], [0.79, 11.51, 4.04], [1.99, 9.06, 5.09], [6.01, 7.23, 4.85], [1.44, 7.52, 2.73], [10.97, 2.02, 3.76], [1.93, 7.32, 11.69], [10.5, 11.62, 2.06], [11.08, 9.3, 9.01], [2.02, 10.01, 10.43], [9.6, 6.04, 0.32], [7.71, 5.25, 5.83], [3.38, 2.25, 1.28], [4.86, 10.09, 5.3], [10.6, 4.25, 5.8], [3.74, 0.44, 3.62], [0.34, 4.1, 8.33]], "Sr": [[9.65, 8.63, 2.65], [2.97, 11.6, 7.31], [6.7, 0.7, 7.88]]}}, "density": {"method": "The volume that VASP's r²SCAN+rVV10 gave after the learned potential's quench.", "known_error": "It was 4% from the measured density (root mean square) in 45 oxide glasses and dense films.", "caution": "Some of these results are doubtful; see the notes after them.", "g_per_cm3": 2.24, "notes_on_the_results": {"caution": ["In this cell, 10% of the volume lies over 2.2 Å from any atom, where another cell of this glass has 2%. Such holes can put the density, the conductivity and the dielectric constants far under a dense film's."]}}, "thermal_conductivity": {"method": "Calculated by the harmonic theory of Allen and Feldman, in r²SCAN+rVV10 without spin, by our plane-wave PAW DFT code. That relaxed the cell's atoms again at its volume, to 0.003 eV/Å, and found its force constants by perturbation theory, at 500 eV and Γ. They were interpolated to 4×4×4 wavevectors, with the long-ranged forces of the Born charges. A mode's diffusivity sums its couplings to the others by the heat flux, and we gave that sum's delta function a Gaussian's standard deviation of 1.4 meV, which is four spacings of the lower half of the modes. The modes have Bose–Einstein statistics, and the structure is frozen at every temperature. Anharmonicity, the long free paths of sound waves, any electrons' heat and a film's interfaces are left out.", "known_error": "It usually reads low, and it failed its check on films. For about 55 bulk oxide glasses at room temperature, it gave a median 0.8 of the measured value, and 0.65 to 1.1 for eight in ten. About a quarter of those were measured as diffusivities, which we multiplied by our own heat capacities. For 19 oxide and nitride films the median was 0.8 too, but that range was 0.5 to 1.6, and it predicted the changes between one laboratory's films no better than assuming none. In–Zn and In–Ga–Zn oxides read 0.45 to 0.75, and no oxide of Hf or Zr could be checked. Other temperatures are nearly unchecked, and the cold values can be much lower still, as Si₃N₄'s was at 100 K.", "at_300_k_w_per_m_k": 0.573, "along_x_y_and_z_at_300_k_w_per_m_k": [0.444, 0.677, 0.598], "by_temperature_w_per_m_k": {"100 K": 0.296, "150 K": 0.4, "200 K": 0.474, "250 K": 0.53, "300 K": 0.573, "400 K": 0.634, "500 K": 0.674, "600 K": 0.701}}, "dielectric_response": {"method": "Perturbation theory in r²SCAN+rVV10 by our DFT code, on a shifted 2×2×2 mesh, with the ions' part from the harmonic modes at Γ. One soft mode can dominate that part in a cell.", "known_error": "These weren't themselves checked against measurements. In 356 oxide cells both constants were a median 2% above those of a method in VASP, whose static constant erred by about 25% against measured oxides. That one was 1.6 to 1.8 times too high for five of nine films with much La or Zr, and only 0.4 to 0.6 of the four highest measured constants, those of Nb₂O₅, SrTa₂O₆, LaLuO₃ and a bismuth borate.", "electronic_dielectric_constant": 2.1, "static_dielectric_constant": 4.1, "mean_born_charges_e": {"O": -1.53, "P": 3.24, "Si": 3.15, "Sr": 2.34}}, "run_times": ["r²SCAN+rVV10 relaxation, perturbation theory with a field and Allen–Feldman sums in our DFT code (103 atoms): 1,107 s on 16 vCPUs (AMD EPYC)."]}